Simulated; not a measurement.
{"formula": "Cu2CoSnS4", "space_group": "I-42m", "property": "the electronic and static permittivities, Born charges and optical vibrations at Γ", "method": {"name": "the dielectric response, starting from the crystal as relaxed in r²SCAN", "program": "our DFT code", "run_in": "r²SCAN, with PBEsol+U's ε∞", "by_quantity": ["birefringence: PBEsol+U, on the structure from r²SCAN, of the electrons alone, at long wavelengths; in size", "electronic permittivity: PBEsol+U, on the structure from r²SCAN", "refractive index: PBEsol+U, on the structure from r²SCAN, of the electrons alone, at long wavelengths"], "in_general": "Perturbation theory gives the electronic permittivity and, except in most magnets, the Born charges. Where it can't take the ground state's functional, another stands in. Harmonic vibrations give the ions' part. Against measurements, r²SCAN's electronic permittivity was typically 5% off (HSE06's 2%), at worst 31% high or 66% low, and the top frequency 3%. Across 120 crystals, r²SCAN's static permittivity was typically 4% off below 20, and 21% above. Our DFT code gives the electrons' response and force constants. A repeat uses VASP. Our own scripts take slopes where runs give only forces or Berry phases, impose symmetry and sum rules, find the modes, and apply Gonze and Lee's formulas."}, "caution": "Some of these results are doubtful; see the notes after them.", "values": {"electronic_permittivity": "12.82 (in PBEsol+U, on the structure from r²SCAN)", "static_permittivity": 14.6, "refractive_index": "3.58 (in PBEsol+U, on the structure from r²SCAN)", "birefringence": "0.119 (in PBEsol+U, on the structure from r²SCAN)", "lowest_optical_vibration_at_Γ_in_cm⁻¹": "83 (in r²SCAN)", "highest_vibration_at_Γ_without_the_longitudinal_shift_in_cm⁻¹": "343 (in r²SCAN)", "highest_vibration_at_Γ_with_the_longitudinal_shift_in_cm⁻¹": 345}, "structure": {"cell": {"a": 5.382, "c": 10.712}, "sites": [["Cu", "4d", 0, 0.5, 0.25], ["Co", "2a", 0, 0, 0], ["Sn", "2b", 0, 0, 0.5], ["S", "8i", 0.2369, 0.2369, 0.1315]], "relaxed_in": "r²SCAN", "starting_structure": "a measured one from the Crystallography Open Database"}, "notes_on_the_results": {"notes": ["Our DFT code calculated the vibrations at Γ and the Born charges in r²SCAN, from the forces and the Berry phases with atoms moved, for the relaxed crystal, in its magnetic order and averaged over that order's domains. Perturbation theory here doesn't take that functional with spin, so the electronic permittivity is PBEsol+U's, on the same structure. HSE06 gave no electronic permittivity. The response to a field didn't converge with the k-points of our usual mesh, and no finer one was run. So PBEsol stood in, with a U of 3.32 eV on Co. In our tests PBEsol+U's value was 8 to 34% above HSE06's in seven magnets, so it doesn't compare well with another crystal's in HSE06.", "Electronic permittivity ε∞, with the ions held: 12.54 in the plane of a and b and 13.39 along c, with a mean of 12.82. Well below the gap and above the vibrations, the mean gives a refractive index of 3.580, and the birefringence is 0.119, with the higher index for a field along c.", "Born charges in e, as means over directions: Cu +0.62, Co +1.33 (principal values +1.01, +1.49 and +1.49), Sn +3.24 (principal values +2.82, +3.45 and +3.45), S −1.45 (principal values −2.27, −1.19 and −0.89).", "Static permittivity, with the ions free and the cell held: 14.7 in the plane of a and b and 14.6 along c, with a mean of 14.6. Of the 1.83 that the ions add to the mean, 0.51 comes from the vibration at 329 cm⁻¹ (kinetic energy 83% S and 16% Sn), 0.47 from that at 253 cm⁻¹ (73% S and 22% Cu) and 0.24 from that at 312 cm⁻¹ (59% S and 32% Co). The lowest vibration that adds 0.1 or more is at 111 cm⁻¹ (48% Sn, 33% Co and 17% S), and adds 0.10. The polar vibrations' mean frequency, weighted by what each adds and taken over inverse squares, is 225 cm⁻¹. That leaves out those under 109 cm⁻¹, which together add only 0.08.", "Optical vibrations at Γ, without the longitudinal shift, in cm⁻¹: 83* (×2), 89, 109* (×2), 111*, 158*, 168* (×2), 253* (×2), 282, 288, 305, 306* (×2), 312*, 316, 329* (×2), 343*. Those marked * are infrared-active. The lowest one's kinetic energy is 48% Cu, 27% Sn and 16% S, and the highest one's 86% S and 10% Sn. With the field that a long polar wave brings, the highest frequency in any direction is 345 cm⁻¹.", "For comparison, the crystal was relaxed again and calculated wholly in PBEsol, with a U of 3.32 eV on Co. Its volume there is 1.9% smaller. That gives a mean electronic permittivity of 13.14 and a static one of 15.0, with the lowest vibration at 80 cm⁻¹."], "on_the_method": {"caveats": ["Our DFT code calculated the vibrations at Γ and the Born charges in r²SCAN, from the forces and the Berry phases with atoms moved, for the relaxed crystal, in its magnetic order and averaged over that order's domains. Perturbation theory here doesn't take that functional with spin, so the electronic permittivity is PBEsol+U's, on the same structure. HSE06 gave no electronic permittivity. The response to a field didn't converge with the k-points of our usual mesh, and no finer one was run. So PBEsol stood in, with a U of 3.32 eV on Co. In our tests PBEsol+U's value was 8 to 34% above HSE06's in seven magnets, so it doesn't compare well with another crystal's in HSE06."]}}, "run_times": {"this_calculation": ["Our DFT code, r²SCAN finite-difference Γ-point phonons with their ground state (16 atoms, 128 k-points, spin-polarised): 30 min on 16 vCPUs (AMD EPYC).", "Our DFT code, r²SCAN single point with Berry-phase polarisation, 25 runs (16 atoms, 7×7×7 k-mesh, spin-polarised): 5.8 to 11 min each on 16 vCPUs, summing to 3.4 h.", "Our DFT code, HSE06 single point (16 atoms, 30 k-points, spin-polarised): 63 s on 16 vCPUs (AMD EPYC).", "Our DFT code, HSE06 DFPT permittivity and Born charges with their ground state (16 atoms, 30 k-points, spin-polarised): 38 min on 32 vCPUs (AMD EPYC).", "Our DFT code, PBEsol+U single point, 6 runs (16 atoms, spin-polarised): from 10 s (25 k-points, light settings) to 37 s (30 k-points) on 4 vCPUs, summing to 1.7 min.", "Our DFT code, PBEsol+U single point, 3 runs (16 atoms, spin-polarised): from 12 s (128 k-points) to 18 s (192 k-points) on 16 vCPUs (AMD EPYC), summing to 42 s.", "Our DFT code, PBEsol+U search for the lowest filling of the orbitals, 3 runs (16 atoms, 15 k-points, spin-polarised, light settings): 16 to 23 s each on 4 vCPUs, summing to 58 s.", "Our DFT code, PBEsol+U single point with band energies, 4 runs (16 atoms, spin-polarised): from 23 s (144 k-points, bands at 21 k-points) to 45 s (128 k-points, bands at 142 k-points) on 16 vCPUs, summing to 2.2 min.", "Our DFT code, PBEsol+U DFPT permittivity and Born charges with their ground state (16 atoms, 128 k-points, spin-polarised): 13 min on 32 vCPUs (AMD EPYC).", "Our DFT code, PBEsol+U relaxation (16 atoms, 64 k-points, spin-polarised, 5 steps): 17 s on 16 vCPUs (AMD EPYC).", "Our DFT code, PBEsol+U DFPT Γ-point phonons, permittivity and Born charges with their ground state (16 atoms, 144 k-points, spin-polarised): 36 min on 32 vCPUs (AMD EPYC).", "Together these used 109 vCPU-hours."]}}